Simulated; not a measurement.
{"formula": "HfNi14Ga", "space_group": "P4/mmm", "property": "plasma frequency and Fermi velocity", "method": {"name": "r²SCAN", "program": "The DFT code and BoltzTraP2 26.3.1", "known_error": "In our tests on 28 metals, its plasma frequencies missed the measured ones by 13% in the median and were mostly too high, most of all in the magnets Fe and FeSn, at 1.7 and 2.6 times the measured."}, "notes": ["BoltzTraP2 interpolated the bands from 275 irreducible k-points. The sums over the Fermi surface are at 300 K, without spin–orbit coupling. The plasma frequency is Drude's, unscreened. All electrons are taken to have one mean free path λ, which isn't calculated. Correlations that make electrons heavier are left out.", "These are the figures of the magnetic order that is given, and can change much with that order.", "The remaining notes are on the crystal's structure and ground state.", "r²SCAN can give a metal moments that are too large, or that the real one lacks, and can choose the wrong order."], "caution": "The crystal's structure or ground state is in some doubt; see the notes after the results.", "values": {"plasma_frequency_eV": 3.25, "rms_fermi_velocity_1e5_m_per_s": 2.06, "resistivity_times_mean_free_path_1e-16_ohm_m2": 13.6, "lowest_plasma_frequency_eV": 2.78, "highest_plasma_frequency_eV": 3.46, "resistivity_times_mean_free_path_along_best_axis_1e-16_ohm_m2": 12.7, "resistivity_times_mean_free_path_along_worst_axis_1e-16_ohm_m2": 15.8, "spin_polarisation_of_current_percent": 49}, "structure": {"cell": {"a": 5.025, "c": 7.111}, "sites": [["Hf", "1a", 0, 0, 0], ["Ni", "1b", 0, 0, 0.5], ["Ni", "1d", 0.5, 0.5, 0.5], ["Ni", "2e", 0, 0.5, 0.5], ["Ni", "2f", 0, 0.5, 0], ["Ni", "8r", 0.2538, 0.2538, 0.262], ["Ga", "1c", 0.5, 0.5, 0]], "relaxed_in": "r²SCAN", "starting_structure": "a calculated one from the Alexandria database"}, "ground_state": {"method": "r²SCAN", "program": "dft", "energy_above_hull_meV_per_atom": 63, "magnetic_order": "ferromagnetic", "kind_of_order_is_decided_in_this_method": false}, "notes_on_the_results": {"notes": ["The plasma frequency is 3.46 eV in the ab plane and 2.78 along c, with a root mean square of 3.25.", "The resistivity times λ is 12.7 × 10⁻¹⁶ Ω m² in the ab plane and 15.8 along c, with a harmonic mean of 13.6.", "The mean plasma frequency is 2.81 eV for the majority spin and 1.64 eV for the minority spin, which add in squares. In these sums the two spins have 0.13 and 0.94 states per eV and atom, with root-mean-square velocities of 5.14 and 1.11 × 10⁵ m/s. With one relaxation time, the current's spin polarisation is 49%, in favour of the majority spin.", "The remaining notes are on the crystal's structure and ground state.", "The magnetic order is undecided, since the lowest states are too close to rank with confidence."]}, "run_times": {"this_property": ["r²SCAN single point with band energies, 7 runs (16 atoms, 1,176 k-points, spin-polarised): from 65 s (bands at 50 k-points) to 2.3 min (bands at 160 k-points) on 16 vCPUs (Intel Xeon), summing to 13 min.", "BoltzTraP2, band interpolation and Boltzmann transport, 3 runs (16 atoms, 24 bands): from 6 s (50 irreducible k-points) to 10 s (275 irreducible k-points) on 4 vCPUs (AMD EPYC), summing to 24 s.", "Together these used 3.4 vCPU-hours."]}}